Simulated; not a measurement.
{"formula": "KScO2", "space_group": "R-3m", "property": "spin–orbit splittings at the band edges", "method": {"name": "r²SCAN with spin–orbit coupling", "program": "dft", "known_error": "In our tests on 11 semiconductors with no atom heavier than tellurium, r²SCAN's split-off energies were typically 5% under the measured ones (in Carrier and Wei, arXiv:cond-mat/0403409), while its gaps are usually too narrow, and its spin splittings have had only one test against measurement (Sakano et al., arXiv:1205.3005)."}, "notes": ["The bands, and so the gap, were made self-consistent with spin–orbit coupling, with no atom moved.", "The crystal has an inversion, which with time reversal keeps every level twofold, so no band's spins are split.", "Coordinates of k are in the reciprocal axes of the conventional cell.", "The remaining notes are on the crystal's structure and ground state.", "The gap in r²SCAN is typically 20 to 30% too narrow, by our tests."], "values": {"r²SCAN_gap_without_the_coupling_eV": 4.18, "r²SCAN_gap_with_the_coupling_eV": 4.17, "valence_top_at": "Γ", "conduction_bottom_at": "zone-boundary point k = (0, 0.5, 1)", "valence_spin_splitting_meV": 0, "valence_spin_splitting_coefficient_α_eV_Å": 0, "conduction_spin_splitting_meV": 0, "conduction_spin_splitting_coefficient_α_eV_Å": 0}, "structure": {"cell": {"a": 3.213, "c": 18.314}, "sites": [["K", "3a", 0, 0, 0], ["Sc", "3b", 0, 0, 0.5], ["O", "6c", 0, 0, 0.226]], "relaxed_in": "r²SCAN", "starting_structure": "a calculated one from the Materials Project"}, "ground_state": {"method": "r²SCAN", "program": "dft", "energy_above_hull_meV_per_atom": 0, "magnetic_order": "none"}, "notes_on_the_results": {"notes": ["Without the coupling, the valence edge at Γ has three levels within 229 meV. With it, the second pair of levels there lies 28 meV lower than the first, and the third 245 meV lower. The closest fit to one threefold level has a split-off energy of 44 meV. That doesn't count as a value, since unrelated levels can fit so small an energy by chance.", "Without the coupling, the conduction edge isn't a threefold level that lies clear of the other bands, so it gets no split-off energy."]}, "run_times": {"this_property": ["r²SCAN+SOC single point with band energies (4 atoms, 196 k-points, with a search for the band edges over many further k-points): 8 s on 4 vCPUs (AMD EPYC)."]}}